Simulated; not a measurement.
{"formula": "Al2CO", "space_group": "R-3m", "property": "Seebeck coefficient against doping and temperature", "of": {"carriers": "holes"}, "method": {"name": "Boltzmann equation at a constant relaxation time, on r²SCAN's bands with spin–orbit coupling", "program": "The DFT code and BoltzTraP2 26.3.1", "known_error": "In our only tests with gaps over 1 eV in r²SCAN, on three oxides and TiCoSb, whose gaps reach 2.2 eV, it fell short of all 14 measured coefficients, typically by a third. Our checks add no k-points between the lines that a note describes, so a value can occasionally be off by several times what they show, above all where many bands cross near an edge, as in a supercell."}, "notes": ["Each mass is that of one parabolic band with as many holes and the same conductivity or Seebeck coefficient.", "While one sign of carrier conducts, the coefficient depends on how the relaxation time changes with energy, and not on its length. The second set of values has scattering in proportion to the density of states, which in doped crystals missed measurements by more, nearly always falling short, and sometimes had the wrong sign.", "The highest power factor is sought among the dopings of 10¹⁷ to 10²¹ per cm³ that give the coefficient the carriers' own sign, and leave the Fermi level within 0.5 eV of the gap.", "Doping only moves the Fermi level in the static crystal's bands, which is crude at 10²¹ per cm³. Phonon drag and polarons are left out, and whether the crystal can be so doped or so heated isn't calculated.", "The remaining notes are on the crystal's structure and ground state.", "The gap in r²SCAN is typically 20 to 30% too narrow, by our tests."], "caution": "Some of these results are doubtful; see the notes after them.", "values": {"net_doping_per_cm3": [1e+18, 1e+19, 1e+20, 1e+21], "seebeck_coefficient_microvolt_per_K": {"300 K": [616, 417, 218, 44], "600 K": [672, 473, 274, 83], "900 K": [695, 507, 308, 115]}, "seebeck_coefficient_with_scattering_by_density_of_states_microvolt_per_K": {"300 K": [615, 417, 220, 42], "600 K": [671, 473, 274, 79], "900 K": [591, 501, 303, 103]}, "seebeck_coefficient_by_axis_microvolt_per_K": {"a": {"300 K": [616, 417, 218, 44], "600 K": [672, 473, 274, 83], "900 K": [700, 507, 308, 115]}, "c": {"300 K": [526, 328, 135, null], "600 K": [601, 415, 223, null], "900 K": [-991, null, null, null]}}, "conductivity_over_relaxation_time_1e18_per_ohm_m_s": {"300 K": [0.025, 0.25, 2.6, 27], "600 K": [0.026, 0.26, 2.7, 27], "900 K": [0.027, 0.27, 2.7, 27]}, "conductivity_over_relaxation_time_by_axis_1e18_per_ohm_m_s": {"a": {"300 K": [0.038, 0.38, 3.8, 41], "600 K": [0.04, 0.4, 4.0, 41], "900 K": [0.04, 0.4, 4.0, 41]}, "c": {"300 K": [1.1e-05, 0.00011, 0.00083, null], "600 K": [6.3e-06, 6.2e-05, 0.00056, null], "900 K": [0.00022, null, null, null]}}, "undoped_seebeck_coefficient_microvolt_per_K": {"600 K": -519, "900 K": -334}, "undoped_seebeck_coefficient_with_scattering_by_density_of_states_microvolt_per_K": {"600 K": -994, "900 K": -666}, "undoped_seebeck_coefficient_by_axis_microvolt_per_K": {"a": {"600 K": -198, "900 K": -101}, "c": {"600 K": -1089, "900 K": -760}}, "undoped_conductivity_over_relaxation_time_1e18_per_ohm_m_s": {"600 K": 5.8e-05, "900 K": 0.0047}, "undoped_conductivity_over_relaxation_time_by_axis_1e18_per_ohm_m_s": {"a": {"600 K": 5.5e-05, "900 K": 0.0046}, "c": {"600 K": 6.2e-05, "900 K": 0.005}}, "undoped_carriers_of_each_sign_per_cm3": {"600 K": 520000000000000.0, "900 K": 4.4e+16}, "fermi_level_below_the_valence_band_top_eV": {"300 K": [-0.13, -0.07, 0.0, 0.17], "600 K": [-0.29, -0.17, -0.05, 0.17], "900 K": [-0.47, -0.29, -0.11, 0.16]}, "conductivity_mass_in_electron_masses": {"300 K": [1.1, 1.1, 1.1, 1.0], "600 K": [1.1, 1.1, 1.1, 1.0], "900 K": [1.1, 1.1, 1.0, 1.0]}, "seebeck_mass_in_electron_masses": {"300 K": [2.6, 2.6, 2.4, 1.5], "600 K": [2.0, 2.0, 1.9, 1.4], "900 K": [1.7, 1.7, 1.7, 1.4]}, "highest_power_factor_over_relaxation_time_1e10_W_per_m_K2_s": {"300 K": 13, "600 K": 26, "900 K": 39}, "doping_at_that_power_factor_per_cm3": {"300 K": 2e+20, "600 K": 3e+20, "900 K": 5e+20}, "seebeck_coefficient_at_that_power_factor_microvolt_per_K": {"300 K": 166, "600 K": 168, "900 K": 167}, "gap_of_these_bands_eV": 1.21}, "structure": {"cell": {"a": 3.063, "c": 29.256}, "sites": [["Al", "3a", 0, 0, 0], ["Al", "3b", 0, 0, 0.5], ["Al", "6c", 0, 0, 0.2374], ["C", "6c", 0, 0, 0.1225], ["O", "6c", 0, 0, 0.3019]], "relaxed_in": "r²SCAN", "starting_structure": "a calculated one from the Alexandria database"}, "ground_state": {"method": "r²SCAN", "program": "dft", "energy_above_hull_meV_per_atom": 85, "magnetic_order": "none"}, "notes_on_the_results": {"notes": ["The undoped crystal's own electrons and holes change the coefficient by 10 μV/K or more up to 10¹⁸ per cm³ at 900 K, and the second set's often at heavier doping and lower temperature too. Those values hang on the gap, and on giving electrons and holes the same relaxation time. r²SCAN usually makes a gap too narrow. HSE06 gives these bands a gap of 1.76 eV.", "The bands have a gap of 1.21 eV, against a gap of 1.21 eV without spin–orbit coupling.", "Within 0.3 eV of their top, the valence bands have maxima at Γ (one valley, shared by 2 bands).", "The sums count the calculated bands' states within 1.2 eV of the band edges, with BoltzTraP2's limit on the Fermi function's argument (fd._FD_XMAX) set to 60. For the second set, our script finds the mean squared velocity at each energy in bins of 0.005 meV, on up to eight randomly shifted k-meshes.", "BoltzTraP2 interpolated the bands from 223 k-points that symmetry leaves distinct, and misses further points near the edges by about 1 meV. The crystal's lattice planes lie up to 9.8 Å apart, so each k-point near a band edge was put on a line of 12 across the zone, at right angles to those planes. As a check, the sums were repeated with lines of half as many, and with a Fourier series that is smoother from one line to the next, each time with other random shifts. That changes the given tables of Seebeck coefficients and conductivities by 4% or less, with a coefficient's size taken as at least 86 μV/K and at most 500. Any that it changes by over 5%, or doesn't give, is null, as is an axis's coefficient wherever its conductivity is. So is any mass or power factor that rests on one, or itself changes by over 10%, or whose best doping isn't settled.", "The undoped values hang on the gap, and the coefficient above all on the assumption that electrons and holes have the same relaxation time. At 600 and 900 K they hold only for a perfect crystal, since a real one's defects can outnumber so few carriers. At 300 K so few carriers cross the gap that they aren't given.", "The values without an axis are for grains of all orientations side by side. It can conduct under 5% as well along c as it does at best, so the coefficient there is of little use, and a few carriers of the other sign can set it."]}, "run_times": {"this_property": ["r²SCAN+SOC single point with band energies, 3 runs (8 atoms, 128 k-points): from 4 s (bands at 49 k-points) to 6 s (bands at 57 k-points) on 16 vCPUs (AMD EPYC), summing to 16 s.", "r²SCAN+SOC single point with band energies (8 atoms, 128 k-points, bands at 75 k-points): 12 s on 4 vCPUs (Intel Xeon).", "BoltzTraP2, band interpolation and Boltzmann transport, 3 runs (8 atoms, 5 bands): from 9 s (223 irreducible k-points) to 11 s (178 irreducible k-points) on 4 vCPUs (AMD EPYC), summing to 29 s.", "BoltzTraP2, band interpolation and search for valleys (8 atoms, 5 bands, 154 irreducible k-points): 4 s on 4 vCPUs (Intel Xeon).", "Together these used 7.3 vCPU-minutes."]}}